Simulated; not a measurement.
{"formula": "LiLaGe2", "space_group": "Pnma", "property": "electric field gradients and quadrupole couplings", "method": {"name": "r²SCAN", "program": "dft", "known_error": "In our tests on 74 crystals, 83 quadrupole couplings of various elements lay typically 10% from the measured ones, and within 25% four times in five, though small ones can be far off."}, "notes": ["The gradients are for atoms at rest. Vzz is the tensor's principal value of largest size. A coupling is the size of eQVzz/h, for the isotope's tabulated quadrupole moment Q (Stone, IAEA, INDC(NDS)-0833, 2021). A site's number counts its element's sites in the structure's order."], "caution": "Some of these results are doubtful; see the notes after them.", "values": {"sites": {"Li": {"Vzz_1e21_V_per_m2": -0.03}, "La": {"Vzz_1e21_V_per_m2": 9.56, "asymmetry": 0.76, "Vzz_axis": "at 40° to its shortest bond (to Ge)", "isotope": "139La", "quadrupole_coupling_size_MHz": 47.6, "highest_NQR_line_MHz": 9.57}, "Ge1": {"Vzz_1e21_V_per_m2": -9.86, "asymmetry": 0.48, "isotope": "73Ge", "quadrupole_coupling_size_MHz": 46.7, "highest_NQR_line_MHz": 7.65}, "Ge2": {"Vzz_1e21_V_per_m2": -10.2, "asymmetry": 0.54, "isotope": "73Ge", "quadrupole_coupling_size_MHz": 48.2, "highest_NQR_line_MHz": 7.84}}}, "structure": {"cell": {"a": 7.907, "b": 4.012, "c": 10.915}, "sites": [["Li", "4c", 0.0064, 0.25, 0.1113], ["La", "4c", 0.3613, 0.25, 0.8662], ["Ge", "4c", 0.282, 0.25, 0.5706], ["Ge", "4c", 0.3394, 0.25, 0.1815]], "relaxed_in": "r²SCAN", "starting_structure": "a measured one from the Crystallography Open Database"}, "ground_state": {"method": "r²SCAN", "program": "dft", "energy_above_hull_meV_per_atom": 0, "magnetic_order": "none"}, "notes_on_the_results": {"notes": ["At Li, Ge1 and Ge2, a coarser mesh of k-points may change the gradient by up to a quarter, or by 0.04 × 10²¹ V/m² where it is small.", "At Li the asymmetry comes out as 0.27, and 7Li's coupling and highest NQR line as 0.033 and 0.017 MHz. Only Vzz is given as a value, and it shows only that the gradient is near zero, since in a metal so small a one may be mostly the k-mesh's noise.", "The remaining notes are on the crystal's structure and ground state.", "Learned potentials relaxed some other structures of this formula and put them higher, and DFT didn't calculate them, so one may still be lower."]}, "run_times": {"this_property": ["r²SCAN single point with electric field gradients, 2 runs (16 atoms): 13 s (270 k-points) and 22 s (528 k-points) on 16 vCPUs (AMD EPYC)."]}}